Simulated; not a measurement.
{"formula": "PdAuF5", "space_group": "C2/c", "property": "effective masses", "method": {"name": "r²SCAN without spin–orbit coupling or phonons, as the bare bands' conductivity masses, averaged over each edge's carriers at 300 K", "program": "The DFT code and BoltzTraP2 26.3.1", "known_error": "We have no test on magnets or on bands as narrow as its holes', whose masses depend strongly on the functional, and whose real carriers often hop as small polarons."}, "notes": ["A carrier's mass is the harmonic mean over directions.", "The distance to the next band is the least at one k-point, among the states within 0.1 eV of the edge.", "Spin–orbit coupling on its heavy atoms can change the masses markedly.", "The moments are held in their order, which a real crystal may have lost at 300 K. Another order, even of nearly the same energy, can halve or double a heavy mass.", "The remaining notes are on the crystal's structure and ground state.", "The ground state's band edges weren't searched for again with spin–orbit coupling, so its gap with that may be too wide. The ground state's two gaps alone don't show whether spin–orbit coupling has inverted the bands.", "With spin–orbit coupling a gap in r²SCAN is usually too narrow, unless the bands are inverted, so it needn't be nearer the real one than the gap without.", "r²SCAN can choose the wrong magnetic order, or give one to a crystal that really has none."], "caution": "Some of these results are doubtful; see the notes after them.", "structure": {"cell": {"a": 6.106, "b": 9.678, "c": 7.62, "beta": 102.6}, "sites": [["Pd", "4a", 0, 0, 0], ["Au", "4e", 0, 0.3608, 0.25], ["F", "4e", 0, 0.925, 0.25], ["F", "8f", 0.0597, 0.1972, 0.4288], ["F", "8f", 0.1737, 0.4792, 0.9238]], "relaxed_in": "r²SCAN", "starting_structure": "a calculated one from the Alexandria database"}, "values": {"electron_mass_mₑ": 1.4, "electron_masses_by_direction_mₑ": {"at 3° from the normal to the ab plane": 0.69, "at 3° from a": 1.9, "along b": 6.4}, "electron_density_of_states_mass_mₑ": 2.7, "effective_density_of_conduction_states_at_300_K_per_cm3": 1.1e+20, "distance_to_the_next_conduction_band_of_its_spin_eV": 0.2, "hole_mass_mₑ": 3.9, "hole_masses_by_direction_mₑ": {"at 5° from the normal to the ab plane": 1.8, "at 5° from a": 6.7, "along b": 15}, "hole_density_of_states_mass_mₑ": 3.2, "effective_density_of_valence_states_at_300_K_per_cm3": 1.5e+20, "distance_to_the_next_valence_band_of_its_spin_eV": 0.08}, "ground_state": {"method": "r²SCAN", "program": "dft", "energy_above_hull_meV_per_atom": 109, "magnetic_order": "antiferromagnetic"}, "notes_on_the_results": {"notes": ["The gap of these bands, 0.31 eV, is well under HSE06's, 1.68, so their edges may be other states than the real ones, or have other shapes.", "The magnetic cell is twice as large as the crystal's primitive cell. That folds the bands, so the next band can be the same one, brought from another wavevector.", "The remaining notes are on the crystal's structure and ground state.", "Without a U, the gap in r²SCAN of a compound with moments on an open d shell can be several times too narrow."]}, "run_times": {"this_property": ["r²SCAN single point with band energies, 7 runs (28 atoms, 80 k-points, spin-polarised): from 26 s (bands at 1 k-point) to 82 s (bands at 320 k-points) on 16 vCPUs (AMD EPYC), summing to 7.5 min.", "BoltzTraP2, band interpolation and Boltzmann transport (28 atoms, 14 bands, 792 irreducible k-points): 29 s on 4 vCPUs (AMD EPYC).", "Together these used 2.0 vCPU-hours."]}}